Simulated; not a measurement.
{"formula": "Na5Zr2F13", "space_group": "C2/m", "property": "electronic permittivity and Born charges", "method": {"name": "HSE06 perturbation theory, with the ions held, on the structure from r²SCAN", "program": "dft", "known_error": "In our tests of HSE06 on 19 crystals without moments, the electronic permittivity was typically 2% from the measured one, and at worst 35% too low."}, "notes": ["The indices and the reflectance, at normal incidence, hold well below the gap and above the vibrations, and the polarisability is by Clausius and Mossotti's relation. A single permittivity is a mean over directions, and the single index and the reflectance follow from the mean electronic permittivity. The principal indices are listed lowest first, and the birefringence is their spread.", "Tensors have x along a and y in the plane of a and b, and a Born tensor is that of the atom at its site's listed position, with a row for each direction of the field. An element's sites are numbered in the structure's order.", "The structure's stability wasn't tested in HSE06.", "The remaining notes are on the crystal's structure and ground state.", "The gap of a halide in r²SCAN is typically 25 to 35% too narrow, by our tests."], "caution": "The crystal's structure or ground state is in some doubt; see the notes after the results.", "structure": {"cell": {"a": 11.559, "b": 5.485, "c": 8.403, "beta": 97.22}, "sites": [["Na", "2a", 0, 0, 0], ["Na", "4i", 0.1642, 0, 0.4278], ["Na", "4i", 0.2778, 0, 0.8454], ["Zr", "4i", 0.4266, 0, 0.255], ["F", "2d", 0, 0.5, 0.5], ["F", "8j", 0.0623, 0.261, 0.249], ["F", "8j", 0.134, 0.2729, 0.9312], ["F", "8j", 0.1821, 0.2616, 0.6431]], "relaxed_in": "r²SCAN", "starting_structure": "a calculated one from the Materials Project"}, "values": {"electronic_permittivity": 1.99, "refractive_index": 1.41, "principal_refractive_indices": [1.405, 1.411, 1.414], "birefringence": 0.009, "reflectance_below_the_gap": 0.029, "electronic_polarisability_Å3_per_formula_unit": 15.6, "electronic_permittivity_tensor": [[1.98, 0, 0], [0, 1.99, 0], [0, 0, 2.0]], "born_charges_e": [{"site": "Na1", "mean": 1.09, "tensor": [[0.92, 0, -0.14], [0, 1.25, 0], [-0.17, 0, 1.1]]}, {"site": "Na2", "mean": 1.12, "tensor": [[1.12, 0, 0.01], [0, 1.14, 0], [-0.02, 0, 1.09]]}, {"site": "Na3", "mean": 1.1, "tensor": [[1.21, 0, 0.05], [0, 1.04, 0], [0.08, 0, 1.06]]}, {"site": "Zr", "mean": 4.3, "tensor": [[4.13, 0, 0.06], [0, 4.3, 0], [0.06, 0, 4.47]]}, {"site": "F1", "mean": -1.24, "tensor": [[-0.76, 0, -0.53], [0, -0.55, 0], [-0.51, 0, -2.4]]}, {"site": "F2", "mean": -1.08, "tensor": [[-1.29, 0.43, -0.01], [0.49, -1.16, 0.01], [0.06, -0.04, -0.78]]}, {"site": "F3", "mean": -1.05, "tensor": [[-0.8, 0.13, -0.14], [0.16, -1.09, 0.39], [-0.18, 0.42, -1.27]]}, {"site": "F4", "mean": -1.09, "tensor": [[-1.18, 0.38, 0.26], [0.43, -1.16, -0.25], [0.23, -0.19, -0.92]]}]}, "ground_state": {"method": "r²SCAN", "program": "dft", "energy_above_hull_meV_per_atom": 0, "magnetic_order": "none"}, "notes_on_the_results": {"notes": ["The remaining notes are on the crystal's structure and ground state.", "Learned potentials relaxed some other structures of this formula and put them higher, and DFT didn't calculate them, so one may still be lower."]}, "run_times": {"this_property": ["HSE06 single point (20 atoms, 15 k-points): 13 s on 16 vCPUs (Intel Xeon).", "HSE06 DFPT permittivity and Born charges with their ground state (20 atoms, 15 k-points, further k-points of its own for the field's response): 59 s on 16 vCPUs (Intel Xeon).", "Together these used 19 vCPU-minutes."]}}